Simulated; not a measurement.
{"formula": "WO2Cl2", "space_group": "Pmc2_1", "property": "infrared spectrum", "method": {"name": "r²SCAN+rVV10, from the harmonic vibrations at Γ and the Born charges, with the response to a field in r²SCAN", "program": "dft", "known_error": "In our tests of r²SCAN on 200 measured infrared and Raman lines of 41 crystals, half of the frequencies were within 1.6% and nine in ten within 7%, soft ones worst, but no intensity was compared with a measurement."}, "notes": ["By symmetry, the optical modes are 6A2, seen in Raman spectra alone; and 8A1 + 5B1 + 8B2, seen in both Raman and infrared spectra.", "Only a few kinds of bond are examined in naming a mode's motion, so it may also stretch others.", "The lines are at their harmonic, transverse frequencies. Stability away from Γ wasn't calculated. Intensities are areas, averaged over directions and for a mole of the formula as it's written. A relative one has the largest as 100, and is null where symmetry forbids the line. Brackets give the direction of the field that is absorbed. Only the main shares of the kinetic energy are given.", "The values leave out spin–orbit coupling.", "The remaining notes are on the crystal's structure and ground state.", "The gap in r²SCAN+rVV10 is typically 20 to 30% too narrow, by our tests."], "caution": "Some of these results are doubtful; see the notes after them.", "structure": {"cell": {"a": 7.978, "b": 3.865, "c": 7.623}, "sites": [["W", "2a", 0, 0.0554, 0], ["O", "2a", 0, 0.0071, 0.2308], ["O", "2a", 0, 0.4925, 0.483], ["Cl", "4c", 0.2838, 0.0165, 0.4664]], "relaxed_in": "r²SCAN+rVV10", "starting_structure": "a calculated one from the Materials Project"}, "values": {"infrared_active_lines": 21, "strongest_line_cm-1": 780, "its_intensity_km_per_mol": 2015, "total_intensity_km_per_mol": 5284, "highest_polar_longitudinal_frequency_cm-1": 1002, "lines": [{"frequency_cm-1": 51, "symmetry": "A2", "relative_intensity": null, "raman_active": true, "kinetic_energy": "Cl 76%"}, {"frequency_cm-1": 61, "symmetry": "A1 (∥ c)", "relative_intensity": 0, "raman_active": true, "kinetic_energy": "Cl 48%, W 48%"}, {"frequency_cm-1": 72, "symmetry": "A2", "relative_intensity": null, "raman_active": true, "kinetic_energy": "W 57%, Cl 35%"}, {"frequency_cm-1": 118, "symmetry": "B2 (∥ b)", "relative_intensity": 0, "raman_active": true, "kinetic_energy": "Cl 89%"}, {"frequency_cm-1": 125, "symmetry": "A1 (∥ c)", "relative_intensity": 2, "raman_active": true, "kinetic_energy": "Cl 74%, W 22%"}, {"frequency_cm-1": 128, "symmetry": "B1 (∥ a)", "relative_intensity": 0, "raman_active": true, "kinetic_energy": "Cl 100%"}, {"frequency_cm-1": 129, "symmetry": "A2", "relative_intensity": null, "raman_active": true, "kinetic_energy": "Cl 100%"}, {"frequency_cm-1": 131, "symmetry": "B2 (∥ b)", "relative_intensity": 0, "raman_active": true, "kinetic_energy": "Cl 83%"}, {"frequency_cm-1": 133, "symmetry": "B1 (∥ a)", "relative_intensity": 0, "raman_active": true, "kinetic_energy": "Cl 100%"}, {"frequency_cm-1": 146, "symmetry": "A1 (∥ c)", "relative_intensity": 0, "raman_active": true, "kinetic_energy": "Cl 53%, W 45%"}, {"frequency_cm-1": 220, "symmetry": "B2 (∥ b)", "relative_intensity": 0, "raman_active": true, "kinetic_energy": "W 64%, O 31%"}, {"frequency_cm-1": 271, "symmetry": "A1 (∥ c)", "relative_intensity": 13, "raman_active": true, "kinetic_energy": "O 91%"}, {"frequency_cm-1": 292, "symmetry": "B2 (∥ b)", "relative_intensity": 9, "raman_active": true, "kinetic_energy": "O 83%"}, {"frequency_cm-1": 314, "symmetry": "B1 (∥ a)", "relative_intensity": 0, "raman_active": true, "kinetic_energy": "O 100%"}, {"frequency_cm-1": 332, "symmetry": "A1 (∥ c)", "relative_intensity": 3, "raman_active": true, "kinetic_energy": "O 96%"}, {"frequency_cm-1": 336, "symmetry": "A2", "relative_intensity": null, "raman_active": true, "kinetic_energy": "O 60%, Cl 21%, W 19%"}, {"frequency_cm-1": 341, "symmetry": "B2 (∥ b)", "relative_intensity": 2, "raman_active": true, "kinetic_energy": "O 59%, Cl 33%"}, {"frequency_cm-1": 365, "symmetry": "A2", "relative_intensity": null, "raman_active": true, "kinetic_energy": "O 69%, Cl 22%"}, {"frequency_cm-1": 371, "symmetry": "A2", "relative_intensity": null, "raman_active": true, "kinetic_energy": "O 52%, Cl 46%"}, {"frequency_cm-1": 379, "symmetry": "B1 (∥ a)", "relative_intensity": 11, "raman_active": true, "kinetic_energy": "Cl 57%, W 34%"}, {"frequency_cm-1": 380, "symmetry": "A1 (∥ c)", "relative_intensity": 0, "raman_active": true, "kinetic_energy": "Cl 98%"}, {"frequency_cm-1": 380, "symmetry": "B2 (∥ b)", "relative_intensity": 0, "raman_active": true, "kinetic_energy": "Cl 62%, W 21%, O 17%"}, {"frequency_cm-1": 404, "symmetry": "B1 (∥ a)", "relative_intensity": 0, "raman_active": true, "kinetic_energy": "O 80%, Cl 19%"}, {"frequency_cm-1": 710, "symmetry": "A1 (∥ c)", "relative_intensity": 98, "raman_active": true, "kinetic_energy": "O 95%", "motion": "stretches W–O"}, {"frequency_cm-1": 780, "symmetry": "B2 (∥ b)", "relative_intensity": 100, "raman_active": true, "kinetic_energy": "O 95%", "motion": "stretches W–O"}, {"frequency_cm-1": 798, "symmetry": "A1 (∥ c)", "relative_intensity": 23, "raman_active": true, "kinetic_energy": "O 96%", "motion": "stretches W–O"}, {"frequency_cm-1": 1002, "symmetry": "B2 (∥ b)", "relative_intensity": 0, "raman_active": true, "kinetic_energy": "O 97%", "motion": "stretches W–O"}]}, "ground_state": {"method": "r²SCAN+rVV10", "program": "dft", "energy_above_hull_meV_per_atom": 17, "magnetic_order": "none"}, "notes_on_the_results": {"notes": ["The second strongest line, at 710 cm⁻¹, is 98% as strong as the strongest, so a small error could make them change places.", "The Born charges, as means over directions and each element's atoms, are 6.45 for W, −2.45 for O and −0.77 for Cl. A line's dipole needn't follow from the mean Born charges, since their principal values run from 3.88 to 8.28 for W, from −6.23 to −0.54 for O and from −1.43 to −0.41 for Cl.", "The stiffness against its softest strain is too small, or too uncertain, to tell whether the structure is mechanically stable.", "The remaining notes are on the crystal's structure and ground state.", "The crystal lies 17 meV per atom above another structure of this formula, one from our own calculations in space group Cc."]}, "run_times": {"this_property": ["r²SCAN+rVV10 finite-difference Γ-point phonons with their ground state (10 atoms, 72 k-points): 45 s on 16 vCPUs (AMD EPYC).", "r²SCAN DFPT permittivity and Born charges with their ground state (10 atoms, 72 k-points, further k-points of its own for the field's response): 21 s on 16 vCPUs (AMD EPYC).", "Together these used 18 vCPU-minutes."]}}